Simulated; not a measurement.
{"formula": "BaSr2VF8", "space_group": "P2/m", "property": "refractive index and optical absorption", "method": {"name": "r²SCAN+U by independent particles, moved to HSE06's gap, without excitons, local fields, phonons or spin–orbit coupling", "program": "dft", "known_error": "We have no test on magnets, and in our tests on 54 other crystals with direct gaps over 1.2 eV, it missed the refractive index measured below the gap by 3% on average."}, "notes": ["In a magnet one shift for all transitions is crude, and those within an ion's own shell, which colour many such crystals, are missing.", "The onsets share the error of HSE06's gap. In our tests on 44 magnetic insulators of 3d metals, HSE06 missed the measured gap, mostly an edge of absorption, by 0.7 eV on average, and was usually too wide.", "The remaining notes are on the crystal's structure and ground state.", "In our tests on five chlorides and bromides, the gap in r²SCAN with a U was up to 1.5 eV too narrow. We have tested no fluoride, whose gap may be several eV too narrow.", "r²SCAN+U can choose the wrong magnetic order, or give one to a crystal that really has none."], "values": {"refractive_index_at_long_wavelengths": 1.51, "electronic_permittivity": 2.28, "refractive_index_at_589_nm": 1.52, "refractive_index_at_589_nm_by_polarisation": {"at 38° from c": 1.51, "at 43° from a": 1.52, "along b": 1.52}, "birefringence_at_long_wavelengths": 0.011, "birefringence_at_589_nm": 0.011, "abbe_number": 82, "onset_of_direct_absorption_at_1_per_μm_eV": 5.87, "onset_above_band_gap_eV": 2.36, "onset_of_direct_absorption_at_10_per_μm_eV": 9.17, "direct_absorption_at_589_nm_per_μm": 0, "efficiency_of_an_ideal_solar_cell_0.5_μm_thick_by_direct_absorption_percent": 0.0}, "structure": {"cell": {"a": 4.273, "b": 7.928, "c": 5.658, "beta": 95.15}, "sites": [["Ba", "1a", 0, 0, 0], ["Sr", "2l", 0.5, 0.2683, 0.5], ["V", "1b", 0, 0.5, 0], ["F", "2m", 0.4807, 0, 0.7329], ["F", "2n", 0.4207, 0.5, 0.2256], ["F", "4o", 0.0424, 0.286, 0.7572]], "relaxed_in": "r²SCAN+U (U = 1 eV on V)", "starting_structure": "a calculated one from the Alexandria database"}, "ground_state": {"method": "r²SCAN+U", "program": "dft", "energy_above_hull_meV_per_atom": 83, "magnetic_order": "antiferromagnetic"}, "notes_on_the_results": {"notes": ["Every transition is moved up by 0.98 eV, which makes the least direct gap 3.53 eV, as in HSE06. That is also its band gap, to within 0.02 eV.", "The transition across r²SCAN+U's least direct gap is forbidden or nearly so: its Kane energy 2|p|²/m is under 0.01 eV. No transition at that point up to 3.0 eV higher has a mean Kane energy of 1 eV.", "Direct absorption that is under 1 per μm, but can still matter in a thick piece, begins at the least direct gap of 3.53 eV.", "Some polarisation reaches 1 per μm at 5.11 eV, and each has done so by 8.20 eV. But they don't all reach it at once until 8.42 eV."]}, "run_times": {"this_property": ["HSE06 single point with band energies (24 atoms, 3×3×3 k-mesh, bands at 7 k-points, spin-polarised): 59 s on 16 vCPUs (AMD EPYC).", "r²SCAN+U single point with independent-particle optics (24 atoms, 120 k-points, 60-point k-mesh for the optics, 218 bands, k·p interpolation between the k-points, spin-polarised): 3.1 min on 16 vCPUs (AMD EPYC).", "r²SCAN+U single point with independent-particle optics (24 atoms, 120 k-points, 1 k-point for the optics, 80 empty bands, spin-polarised): 38 s on 16 vCPUs (AMD EPYC).", "Together these used 75 vCPU-minutes."]}}